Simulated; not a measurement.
{"conductor": "NiAl (CsCl type)", "boundary": "Σ5 (310)[001] symmetric tilt boundary", "disorientation_deg": 36.9, "guest": "Mg in place of Al", "series": ["The resistance that guests add to the Σ5 (310)[001] symmetric tilt boundary of NiAl (CsCl type)", "The resistance that Mg adds to conductors' grain boundaries"], "method": "Landauer transmission at zero bias between two semi-infinite perfect crystals, from plane-wave PAW DFT in our DFT code, in r²SCAN, PBEsol and LAK (the meta-GGA of Lebeda, Aschebrock and Kümmel), all on one structure. The junction's potential comes from a slab of 110 atoms, with about 15 Å or more of each crystal, k-points that span 38 Å or more, a Gaussian smearing of 0.1 eV and no search for lower electronic states. Each crystal's potential comes from a bulk run of its own. The plane waves fade out smoothly around 480 eV in r²SCAN, 360 eV in PBEsol and 570 eV in LAK. The conductance per area, G, is averaged over the electrons' energies at 300 K, with the atoms at rest, and is summed over 1,174 inequivalent k-points in r²SCAN, which the program refined. With G₁ and G₂ the perfect crystals' ballistic conductances, the specific resistance is 1/G − (1/G₁ + 1/G₂)/2, a formula that takes the arriving electrons' directions to be randomised. 1 fΩ m² is 10⁻¹⁵ Ω m². Those sizes and methods are of the cell with 3.86 guests per nm². The clean boundary has the same cutoffs, in its own repeat.", "structure_found_by": "The clean boundary is flat, ordered and at 0 K. 664 trials on interatomic potentials, ranked by the learned potential PET-MAD, proposed its forms, at the crystal's own composition. r²SCAN relaxed the best in a periodic bicrystal, whose boundaries are about 13 Å apart, and this is the lowest that ended soundly, or the simplest that ties with it. It was then set between two perfect crystals at r²SCAN's lattice, which were held at the offset of that bicrystal's grains, and r²SCAN relaxed the 19 Å between them again, in a slab with about 7 Å or more of each. At 1.29 guests per nm², a learned potential proposed the guest's sites, r²SCAN relaxed 4 of them, and the lowest sound one was taken. Each denser cell starts from that site in a smaller repeat, with no new search, so it needn't be the lowest form at its coverage, and whether it would form wasn't calculated. Every cell was relaxed as a bicrystal with guests at one of its two boundaries, whose grains could part and slide, and then between perfect crystals as the clean one was. The guests are an ordered array, and not a random one. The dilute guest had no moment over 0.1 μB, so no cell has spin.", "tests": "On 15 ordered grain boundaries in 11 conductors, 25 Å of each crystal in the slab changed the resistance by at most 0.5%. Relaxing a region about 10 Å thicker around each of those boundaries changed its resistance by at most 2%. As a second code, SIESTA with TBtrans repeated 200 of our smaller ordered boundaries in PBEsol, on the same structures and by the same formula. Of those, 95 had a guest, and 183 were drawn at random. It gave no result on 2 more. Our DFT code's whole resistance differed from SIESTA's by a median 1.3%, and by at most 20%. In seven null tests, in which the guest was the host's own atom in a shaken supercell, the resistance came within 1.5% of the clean boundary's, and our margin for a real change is twice that. Without the refined run, what the guests add in the main method moved by a median 0.2% of the clean boundary's resistance, and by at most 3%, in 51 cells of 19 cases. A null test at copper's coherent twin was then 3.6% off, so without that run the margin is 7% at a boundary that reflects under a tenth.", "lab_check": "We found no usable measurement of what a known amount of an impurity adds to a boundary's resistance. On elemental metals' clean boundaries this method missed its lab check, as in earlier studies, since real polycrystals resisted up to several times as much.", "the_dilute_site": {"about": "In r²SCAN, PBEsol and RPBE, on r²SCAN's structures, scaled to each method's lattice, at a fixed length and at 0 K. A negative energy favours the boundary over the guest's lowest such site in the bulk. In 20 tests, twice the area moved such an energy by about 0.04 eV on average (3 to 6% of the mean size), and by 0.2 eV at most. The lab check above isn't of these energies.", "sort": "in place of Al", "distance_from_the_boundary's_plane_A": 0.0, "segregation_energy_eV": {"r²SCAN": -0.38, "PBEsol": -0.36, "RPBE": -0.37}}, "by_coverage": [{"guests_per_nm2": 1.29, "guests'_spacing_along_their_rows_and_between_those_A": [8.6, 9.0], "doubts": ["Some of these results are doubtful; see the notes after them."], "results": {"r²SCAN": {"specific_resistance_fOhm_m2": 0.568, "conductance_per_fOhm_m2": 0.6379, "perfect_crystal's_ballistic_conductance_per_fOhm_m2": 1.0, "percent_of_channels_reflected": 36.2, "program's_estimate_of_the_k_sum's_error_in_the_conductance_percent": 0.7}, "PBEsol": {"specific_resistance_fOhm_m2": 0.552, "conductance_per_fOhm_m2": 0.6471, "perfect_crystal's_ballistic_conductance_per_fOhm_m2": 1.01, "percent_of_channels_reflected": 35.7, "program's_estimate_of_the_k_sum's_error_in_the_conductance_percent": 0.8}, "LAK": {"specific_resistance_fOhm_m2": 0.589, "conductance_per_fOhm_m2": 0.6285, "perfect_crystal's_ballistic_conductance_per_fOhm_m2": 0.998, "percent_of_channels_reflected": 37.0, "program's_estimate_of_the_k_sum's_error_in_the_conductance_percent": 0.8}}, "clean_boundary's_specific_resistance_fOhm_m2": {"r²SCAN": 0.575, "PBEsol": 0.556, "LAK": 0.595}, "added_resistance_fOhm_m2": {"r²SCAN": -0.006, "PBEsol": -0.004, "LAK": -0.006}, "added_as_percent_of_the_clean": {"r²SCAN": -1, "PBEsol": -1, "LAK": -1}, "agreement": "The change is within our margin of 3% in every method.", "in_r²SCAN": {"guest's_neighbours_within_1.25_times_its_shortest_bonds_A": {"Ni": [2.67, 2.67, 2.67, 2.67, 2.67, 2.67, 2.67, 2.67], "Al": [2.88, 2.88, 2.96, 2.96, 3.05, 3.05]}, "widening_over_the_clean_boundary_A": 0.04, "grains'_slide_from_the_start_A": 0.0, "largest_change_in_a_distance_under_3.5_A_from_the_start_A": 0.01, "guest's_Bader_charge_e": "left out, as the program doubted its basins"}, "notes_on_the_results": {"doubts": ["In r²SCAN and PBEsol and LAK this cell or the clean one lacks the second, refined self-consistent run, so their difference is less sure."]}}, {"guests_per_nm2": 3.86, "guests'_spacing_along_their_rows_and_between_those_A": [2.9, 9.0], "doubts": ["Some of these results are doubtful; see the notes after them."], "results": {"r²SCAN": {"specific_resistance_fOhm_m2": 0.597, "conductance_per_fOhm_m2": 0.6267, "perfect_crystal's_ballistic_conductance_per_fOhm_m2": 1.0, "percent_of_channels_reflected": 37.4, "program's_estimate_of_the_k_sum's_error_in_the_conductance_percent": 0.6}, "PBEsol": {"specific_resistance_fOhm_m2": 0.579, "conductance_per_fOhm_m2": 0.6359, "perfect_crystal's_ballistic_conductance_per_fOhm_m2": 1.01, "percent_of_channels_reflected": 36.8, "program's_estimate_of_the_k_sum's_error_in_the_conductance_percent": 0.6}, "LAK": {"specific_resistance_fOhm_m2": 0.623, "conductance_per_fOhm_m2": 0.6156, "perfect_crystal's_ballistic_conductance_per_fOhm_m2": 0.998, "percent_of_channels_reflected": 38.3, "program's_estimate_of_the_k_sum's_error_in_the_conductance_percent": 0.6}}, "clean_boundary's_specific_resistance_fOhm_m2": {"r²SCAN": 0.575, "PBEsol": 0.556, "LAK": 0.595}, "added_resistance_fOhm_m2": {"r²SCAN": 0.022, "PBEsol": 0.023, "LAK": 0.028}, "added_as_percent_of_the_clean": {"r²SCAN": 4, "PBEsol": 4, "LAK": 5}, "agreement": "All 3 methods with a value have it raise the resistance, by 4% to 5%.", "in_r²SCAN": {"guest's_neighbours_within_1.25_times_its_shortest_bonds_A": {"Ni": [2.69, 2.69, 2.69, 2.69, 2.73, 2.73, 2.73, 2.73], "Mg": [2.86, 2.86], "Al": [2.97, 2.97, 3.07, 3.07]}, "widening_over_the_clean_boundary_A": 0.11, "grains'_slide_from_the_start_A": 0.01, "largest_change_in_a_distance_under_3.5_A_from_the_start_A": 0.09, "guest's_Bader_charge_e": "left out, as the program doubted its basins"}, "notes_on_the_results": {"doubts": ["In r²SCAN and PBEsol and LAK this cell or the clean one lacks the second, refined self-consistent run, so their difference is less sure."]}}], "the_boundary": {"about": "In r²SCAN, for the clean boundary in the periodic bicrystal. A bond joins unlike atoms within 3.1 Å. An atom is disturbed if its neighbours lie, as a root mean square, over a tenth of the shortest bond from their places in either grain.", "lattice_constants_A": [2.864, 2.864, 2.864], "energy_J_m2": 1.22, "excess_volume_A3_per_A2": 0.39, "repeat's_area_A2": 25.9, "the_boundary's_plane_is": "a mirror", "disturbed_atoms_per_nm2": 38.6, "net_bonds_missing_per_nm2": 15.4, "shortest_distances_A": {"bicrystal": {"Al–Al": 2.55, "Al–Ni": 2.41, "Ni–Ni": 2.36}, "bulk": {"Al–Al": 2.86, "Al–Ni": 2.48, "Ni–Ni": 2.86}}}, "structure_at_3.86_guests_per_nm2": {"guest's_place_among_the_atoms_between_counted_from_0": 21, "repeat_in_the_plane_A": [[2.8638, 0.0, 0.0], [0.0, 9.056, 0.0]], "lower_crystal": {"fills_the_heights_below_A": 3.369, "vectors_A": [[2.8638, 0.0, 0.0], [0.0, 9.056, 0.0], [0.0, -2.7168, 0.9056]], "atoms_A": [["Ni", 0.001, 5.435, 4.727], ["Al", 1.433, 4.529, 6.538]]}, "atoms_between_A": [["Al", 1.433, 3.617, 3.835], ["Ni", 0.001, 8.156, 3.799], ["Al", 1.433, 0.913, 4.731], ["Ni", 0.001, 5.437, 4.725], ["Al", 1.433, 7.263, 5.615], ["Ni", 0.001, 2.711, 5.67], ["Ni", 0.001, 0.019, 6.547], ["Al", 1.433, 4.529, 6.539], ["Ni", 0.001, 6.363, 7.409], ["Al", 1.433, 1.802, 7.486], ["Al", 1.433, 8.172, 8.334], ["Ni", 0.001, 3.605, 8.362], ["Al", 1.433, 5.444, 9.205], ["Ni", 0.001, 0.882, 9.331], ["Ni", 0.001, 7.283, 10.098], ["Al", 1.433, 2.71, 10.218], ["Ni", 0.001, 4.553, 10.968], ["Al", 1.433, 9.024, 11.215], ["Al", 1.433, 6.363, 11.832], ["Ni", 0.001, 1.757, 11.934], ["Ni", 0.001, 8.08, 13.127], ["Mg", 1.433, 3.693, 13.127], ["Ni", 0.001, 1.757, 14.32], ["Al", 1.433, 6.363, 14.422], ["Al", 1.433, 9.024, 15.039], ["Ni", 0.001, 4.552, 15.286], ["Al", 1.433, 2.71, 16.036], ["Ni", 0.001, 7.282, 16.156], ["Ni", 0.001, 0.882, 16.924], ["Al", 1.433, 5.444, 17.049], ["Ni", 0.001, 3.605, 17.891], ["Al", 1.433, 8.171, 17.92], ["Al", 1.433, 1.802, 18.769], ["Ni", 0.001, 6.363, 18.846], ["Al", 1.433, 4.528, 19.715], ["Ni", 0.001, 0.018, 19.707], ["Al", 1.433, 7.263, 20.639], ["Ni", 0.001, 2.711, 20.584], ["Al", 1.433, 0.913, 21.523], ["Ni", 0.001, 5.437, 21.529], ["Al", 1.433, 3.617, 22.419], ["Ni", 0.001, 8.156, 22.455]], "upper_crystal": {"fills_the_heights_above_A": 22.885, "vectors_A": [[-2.8638, 0.0, 0.0], [0.0, -9.056, 0.0], [0.0, 2.7168, 0.9056]], "atoms_A": [["Ni", 2.865, 3.623, 17.904], ["Al", 1.433, 4.529, 19.716]]}}, "run_times": ["r²SCAN relaxation between two leads, in our DFT code (74 atoms): 13 s on one H200.", "r²SCAN relaxation of a bicrystal and its third vector, in our DFT code (168 atoms): 172 s on 32 vCPUs (AMD EPYC 9755).", "r²SCAN relaxation of a bicrystal and its third vector, in our DFT code (168 atoms): 9 s on one H200.", "r²SCAN relaxation between two leads, in our DFT code, 2 runs (74 to 222 atoms): 99 to 416 s each on 32 vCPUs (AMD EPYC, Intel Xeon).", "r²SCAN transmission in our DFT code (330 atoms): 432 s on one H100.", "PBEsol transmission in our DFT code (330 atoms): 428 s on one H100.", "LAK transmission in our DFT code (330 atoms): 668 s on one H100.", "r²SCAN transmission in our DFT code, 2 runs (110 atoms): 701 to 1,755 s each on 32 vCPUs (AMD EPYC 9755, Intel Xeon).", "PBEsol transmission in our DFT code, 2 runs (110 atoms): 634 to 1,486 s each on 32 vCPUs (AMD EPYC 9755, Intel Xeon).", "LAK transmission in our DFT code, 2 runs (110 atoms): 536 to 1,620 s each on 32 vCPUs (AMD EPYC, AMD EPYC 9755).", "r²SCAN relaxation of a bicrystal and its third vector, in our DFT code, 2 runs (56 atoms): 21 to 120 s each on 16 vCPUs (AMD EPYC, Intel Xeon 6975P-C)."]}